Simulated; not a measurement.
{"formula": "Pd21Sn2P6", "space_group": "Fm-3m", "property": "plasma frequency and Fermi velocity", "method": {"name": "r²SCAN", "program": "The DFT code and BoltzTraP2 26.3.1", "known_error": "In our tests on 28 metals, its plasma frequencies missed the measured ones by 13% in the median and were mostly too high, most of all in the magnets Fe and FeSn, at 1.7 and 2.6 times the measured."}, "notes": ["BoltzTraP2 interpolated the bands from 56 irreducible k-points. The sums over the Fermi surface are at 300 K, without spin–orbit coupling. The plasma frequency is Drude's, unscreened. All electrons are taken to have one mean free path λ, which isn't calculated. Correlations that make electrons heavier are left out."], "values": {"plasma_frequency_eV": 1.5, "rms_fermi_velocity_1e5_m_per_s": 2.59, "resistivity_times_mean_free_path_1e-16_ohm_m2": 64.3}, "structure": {"cell": {"a": 12.057}, "sites": [["Pd", "4a", 0, 0, 0], ["Pd", "32f", 0.3823, 0.3823, 0.3823], ["Pd", "48h", 0, 0.1722, 0.1722], ["Sn", "8c", 0.25, 0.25, 0.25], ["P", "24e", 0.2613, 0, 0]], "relaxed_in": "r²SCAN", "starting_structure": "a calculated one from the Alexandria database"}, "ground_state": {"method": "r²SCAN", "program": "dft", "energy_above_hull_meV_per_atom": 18, "magnetic_order": "none"}, "notes_on_the_results": {"notes": ["On their own k-mesh, these sums have 0.19 states per eV and atom at the Fermi level."]}, "run_times": {"this_property": ["r²SCAN single point with band energies, 5 runs (29 atoms, 5×5×5 k-mesh): from 8 s (bands at 16 k-points) to 2.6 min (bands at 320 k-points) on 16 vCPUs, summing to 4.8 min.", "BoltzTraP2, band interpolation and Boltzmann transport, 3 runs (29 atoms, 8 bands): from 3 s (16 irreducible k-points) to 4 s (56 irreducible k-points) on 4 vCPUs (AMD EPYC), summing to 10 s.", "Together these used 78 vCPU-minutes."]}}